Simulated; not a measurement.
{"formula": "Fe3Rh", "space_group": "P4/mmm", "property": "orbital make-up of the electronic states", "method": {"name": "r²SCAN, with Löwdin's projections of the states", "program": "our DFT code", "known_error": "In our tests on 61 crystals, our DFT code and VASP agreed within 0.05 eV on a centre and 1 point on a share nine times in ten, but another choice of orbitals often changes a share by 10 to 60% of itself, and typically moves a centre by 0.1 eV, or by 0.3 for an early metal's d and 0.7 for a metal's p."}, "notes": ["Our DFT code projects the states on free atoms' orbitals, made orthogonal by Löwdin's method, and our own script averages over energy, so counts and shares are approximate.", "A shell's centre is the mean energy of the middle 80% of its filled states, over all its element's atoms, and its marks are the means around their 10% and 90% points. Its count includes its share of the bonds, so a formally empty shell has one too.", "Energies are from the Fermi level, and states are counted down to −12 eV. A shell may have gaps between its marks, so its centre is a mean and needn't be a level. Weight in a distant band can pull a mark far out, and the centre too.", "Densities of states are of both spins, and are converged to about 5%, except beside narrow peaks and in dips. Those at the Fermi level are averaged over about 0.1 eV, so beside a steep edge they take in its tail.", "The rest of the states lies in shells that aren't named, such as most elements' outer s, or in no orbital, as between the atoms. Most metals' empty p shells aren't projected on, so their neighbours' counts and shares take in part of that weight.", "The remaining notes are on the crystal's structure and ground state.", "r²SCAN can give a metal moments that are too large, or that the real one lacks, and can choose the wrong order."], "caution": "The crystal's structure or ground state is in some doubt; see the notes after the results.", "values": {"filled_shells": {"Fe 3d": {"electrons_per_atom": 6.6, "centre_eV": -2.88, "lower_mark_eV": -5.0, "upper_mark_eV": -1.0}, "Rh 4d": {"electrons_per_atom": 8.4, "centre_eV": -3.05, "lower_mark_eV": -5.3, "upper_mark_eV": -1.1}}, "states_at_the_fermi_level_per_eV_per_atom": 0.32, "mean_states_per_eV_per_atom_in_ranges_from_the_fermi_level": {"−1.5 to 0 eV": 1.02, "−0.3 to 0 eV": 0.32, "0 to 0.3 eV": 0.39, "0 to 1.5 eV": 0.69}, "shares_at_the_fermi_level_percent": {"Fe 3d": 69, "Rh 4d": 13, "the rest": 19}, "states_at_the_fermi_level_per_eV_per_atom_of_its_element": {"Fe 3d": 0.29, "Rh 4d": 0.16}}, "structure": {"cell": {"a": 2.921, "c": 5.891}, "sites": [["Fe", "1a", 0, 0, 0], ["Fe", "2h", 0.5, 0.5, 0.2404], ["Rh", "1b", 0, 0, 0.5]], "relaxed_in": "r²SCAN", "starting_structure": "a calculated one from the Alexandria database"}, "ground_state": {"method": "r²SCAN", "program": "our DFT code", "energy_above_hull_meV_per_atom": 0, "magnetic_order": "ferromagnetic"}, "notes_on_the_results": {"notes": ["Within 1.5 eV of the Fermi level the density of states, per eV and atom and averaged over about 0.1 eV, is highest (1.69) at the lower end of that range. Within 1.5 eV of the Fermi level it is lowest (0.30) at −0.05 eV.", "The remaining notes are on the crystal's structure and ground state.", "The ground state leaves out spin–orbit coupling, which is strong on Rh, and can change or remove the moments, and with them the order and any gap."]}, "run_times": {"this_property": ["Our DFT code, r²SCAN single point with density of states (4 atoms, 864 k-points, 5,324-point k-mesh for the density of states, spin-polarised): 44 s on 4 vCPUs (AMD EPYC)."]}}